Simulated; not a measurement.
{"formula": "MnB4", "space_group": "P2_1/c", "property": "relaxed structure and ground state", "method": {"name": "revPBE+D3", "program": "dft", "in_general": "The crystal is relaxed with density functional theory in a plane-wave PAW code, using revPBE+D3, with spin. That is revPBE, a GGA functional, with the D3(BJ) correction for dispersion forces. DFT starts from a learned potential's guess (PET-MAD or PET-OMat) where that lies near the starting structure, and from the starting structure too where the guess goes far. A few collinear magnetic orders are tried wherever a moment survives, and the relaxation keeps the starting symmetry unless such an order lowers it. All this is at 0 K, for perfectly ordered crystals, without zero-point energy, spin–orbit coupling or a Hubbard U."}, "values": {"volume_Å3_per_atom": 6.99, "density_g_per_cm3": 4.66, "formation_energy_eV_per_atom": -0.353, "band_gap_eV": 0.0, "magnetic_order": "none"}, "structure": {"cell": {"a": 5.363, "b": 5.318, "c": 5.398, "beta": 114.77}, "sites": [["Mn", "4e", 0.2298, 0.0007, 0.2231], ["B", "4e", 0.1352, 0.6873, 0.3616], ["B", "4e", 0.172, 0.1284, 0.8225], ["B", "4e", 0.3363, 0.6286, 0.1579], ["B", "4e", 0.372, 0.1821, 0.623]], "relaxed_in": "revPBE+D3", "starting_structure": "a calculated one from the Materials Project", "before_relaxation": {"space_group": "P2_1/c", "cell": {"a": 5.422, "b": 5.327, "c": 5.455, "beta": 114.82}, "sites": [["Mn", "4e", 0.2287, 0.0006, 0.2223], ["B", "4e", 0.1352, 0.6871, 0.362], ["B", "4e", 0.1707, 0.1299, 0.8244], ["B", "4e", 0.3367, 0.6293, 0.1582], ["B", "4e", 0.3706, 0.1814, 0.6255]]}}, "notes_on_the_results": {"notes": ["Relaxed MnB₄: space group P2_1/c, 20 atoms in the primitive cell, 6.99 Å³ per atom, 4.66 g/cm³", "Neighbours: Mn has 12 B at 1.98 to 2.28 Å and 1 Mn at 2.63 Å. B1 has 4 B at 1.71 to 1.86 Å and 3 Mn (1 at 1.98, 1 at 2.06 and 1 at 2.07 Å). B2 has 5 B at 1.71 to 2.02 Å and 3 Mn (1 at 2.10, 1 at 2.16 and 1 at 2.18 Å). B3 has 5 B at 1.68 to 2.02 Å and 3 Mn (1 at 2.13, 1 at 2.24 and 1 at 2.28 Å). B4 has 4 B (1 at 1.68, 1 at 1.82 and 2 at 1.83 Å) and 3 Mn (1 at 2.02, 1 at 2.17 and 1 at 2.19 Å).", "DFT ends in this structure both from the starting structure and from a learned potential's guess.", "Formation energy: −0.353 eV per atom, from antiferromagnetic γ-Mn (space group I4/mmm, not its usual form) and α-rhombohedral B (space group R-3m).", "Magnetism: no moments. No lower state came from starting with parallel or opposed spins.", "Band gap (revPBE+D3): none, as the valence and conduction bands overlap, by at least 0.08 eV. The density of states at the Fermi level, averaged over about 0.1 eV, is 0.03 per eV per atom."]}, "run_times": {"this_calculation": ["revPBE+D3 single point, 5 runs (20 atoms): from 8 s (252 k-points, light settings) to 11 s (72 k-points, spin-polarised) on 4 vCPUs (AMD EPYC), summing to 46 s.", "revPBE+D3 single point, 17 runs: from 5 s (20 atoms, 252 k-points, spin-polarised, light settings) to 60 s (40 atoms, 132 k-points, spin-polarised, light settings) on 16 vCPUs, summing to 4.1 min.", "revPBE+D3 relaxation, 2 runs (20 atoms): 4 s (5×5×5 k-mesh, 6 steps) and 8 s (256 k-points, 9 steps) on 16 vCPUs (AMD EPYC).", "revPBE+D3 single point with band energies, 2 runs (20 atoms, 300 k-points): 17 s (bands at 468 k-points) and 33 s (bands at 1,458 k-points) on 16 vCPUs.", "revPBE+D3 single point with band energies, 2 runs (20 atoms, 300 k-points): 9 s (bands at 25 k-points) and 9 s (bands at 15 k-points) on 4 vCPUs (AMD EPYC).", "s-dftd3, D3 dispersion energies at several volumes (20 atoms): 2 s on 4 vCPUs (AMD EPYC).", "Together these used 87 vCPU-minutes."]}}